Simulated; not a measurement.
{"material": "amorphous SiO₂/largely crystalline HfO₂ with an oxide layer of 50% Mg and 50% W", "family": "dipole layers between amorphous silica and largely crystalline hafnia", "design": {"dopant": "Mg", "codopant": "W", "share": 50}, "added_cations_1e14_per_cm2": {"Mg": 3.63, "W": 3.63}, "method": "Learned potentials made this structure. NEP89 quenched the two films, and PET-MAD relaxed them, and then, with every mass set to 25 u, melted the middle of the stack at 5000 K, held it at 3200 K for 4.5 ps, cooled it to 1400 K in 9 ps and then to 100 K, and relaxed it. r²SCAN at 500 eV (PAW, Γ point, dipole correction) then relaxed it for up to 12 steps, towards 0.12 eV/Å. Atoms tagged 0 stayed where the potentials put them, and those tagged 2 moved as one body. The undoped stacks' and crystalline oxides' values were calculated beforehand in the DFT code, with the same PAW files. A threshold shift is the vacuum step of a blank, which is the same stack with a layer of HfO₂, less this stack's.", "check_against_measurements": "This method missed its check: for six elements, differences between mean shifts were 0.32 V off, where 0.25 was allowed and predicting no change gives 0.44. That supports a large change's direction, and not its size. The other quantities are unchecked. No measured shift was compared for W.", "limits": "There is no silicon channel, gate metal or fixed charge, and the layer was put at the interface by hand. The potentials have no explicit long-range electrostatics. PET-MAD's energies favour large dipoles more than r²SCAN's do, so it probably exaggerates differences between layers. The slab's free faces can set its gap. The melt's height is fixed by an assumed volume for each oxide, which the added thickness mostly repeats.", "note": "This is one small glass. Its step scatters from glass to glass by 0.6 to 1.2 V, depending on the layer, so only the mean of many is a prediction. A state's shares are as the DFT code divides it among the atoms, and another division would give other shares.", "zero_of_the_shifts": "The blank only adds HfO₂ to HfO₂, which should shift nothing, yet its vacuum step lies 0.26 ± 0.05 V from that of the stack with no layer, for an unknown cause. So the zero of these shifts is unsure by about that much, and those from the blank were mostly more negative than the measured ones. This layer's mean shift is negative from the blank and positive from the stack with no layer, so the calculation doesn't show which way it moves a threshold.", "threshold_shift_of_all_cells_V": {"mean": -0.218, "standard_error": 0.084, "cells": 128, "mean_from_the_stack_with_no_layer": 0.047}, "r2SCAN": {"vacuum_step_hafnia_less_silica_eV": -2.904, "slab_gap_eV": 1.439, "highest_filled_state_shares": {"Si": 0.05, "O": 0.94, "Hf": 0.0, "W": 0.0, "Mg": 0.01}, "lowest_empty_state_shares": {"Si": 0.01, "O": 0.4, "Hf": 0.04, "W": 0.55, "Mg": 0.0}, "threshold_shift_V": 0.599, "largest_force_left_eV_per_angstrom": 0.102, "dopants": {"Mg": {"effective_coordination_number": 4.05, "oxygen_bond_angstrom": 1.999, "share_of_its_oxygens_on_Si": 0.63, "share_of_its_oxygens_on_Hf": 0.32}, "W": {"effective_coordination_number": 4.61, "oxygen_bond_angstrom": 1.851, "share_of_its_oxygens_on_Si": 0.32, "share_of_its_oxygens_on_Hf": 0.42}}, "Si_O_Si_bridges": 41, "oxygens_on_one_Si": 14, "O_O_bonds": 0}, "structure_from_the_learned_potentials": {"cell_angstrom": [10.5, 10.5, 29.0], "elements": "Si O Si Si Si O O Si O O Si O O O O O Si O Si O O O O Si O Si Si O O O O Si O O O Si Si Si O O O Si Si Si Si O Si O O O O O O Si O O Si O O O O O O O O O Si O O Si O O Hf Hf O O O O Hf O Hf O O O O O O O Hf O O O O Hf Hf O O O Hf Hf O O Hf Hf O O O Hf O O O O O O O Hf Hf O Hf O O O O O O O O Hf O Hf O Hf Hf O O Hf O Hf O Hf O Hf Hf O O O O W O O O O O O O O O W O Mg O Mg W W O Mg Mg O", "tags": "000101000001100001110101011000110100001110110110101011000011010011101011212221211122111211212222122122212211221122212211112211121211211221221111111111111111111111111111", "positions_angstrom": [[4.517, 4.554, 6.007], [3.075, 4.313, 6.7], [4.161, 9.939, 6.024], [4.433, 9.118, 15.469], [8.043, 7.101, 6.089], [3.922, 0.486, 10.116], [4.951, 3.144, 5.35], [3.866, 0.668, 8.504], [1.1, 3.578, 8.367], [8.564, 9.489, 8.455], [5.426, 1.963, 6.367], [6.835, 0.352, 10.081], [9.46, 0.508, 10.658], [9.339, 2.092, 8.095], [1.422, 2.11, 6.259], [8.844, 5.83, 5.493], [1.598, 0.598, 6.84], [6.049, 8.947, 15.223], [2.844, 0.301, 11.425], [8.141, 8.725, 10.873], [9.036, 8.365, 6.151], [2.856, 6.786, 9.922], [6.899, 2.22, 6.933], [5.062, 4.0, 12.136], [2.257, 0.732, 8.318], [4.318, 6.466, 10.452], [8.205, 10.099, 9.977], [7.51, 6.721, 7.587], [4.508, 1.939, 7.721], [8.569, 0.456, 6.198], [7.637, 6.661, 12.468], [8.726, 7.8, 12.026], [5.689, 4.797, 7.113], [0.649, 4.722, 13.533], [2.621, 10.382, 5.804], [6.006, 6.187, 7.886], [9.541, 4.578, 6.208], [8.461, 1.982, 6.714], [4.577, 7.541, 11.746], [5.616, 6.394, 9.439], [10.17, 7.261, 11.743], [9.264, 9.726, 6.988], [9.93, 3.644, 13.572], [1.606, 5.917, 14.125], [1.624, 3.633, 6.814], [1.447, 1.125, 11.163], [10.406, 1.719, 11.16], [5.227, 0.574, 5.552], [4.406, 4.984, 11.073], [0.638, 4.596, 5.949], [8.523, 4.347, 13.239], [5.017, 7.252, 7.165], [6.65, 0.091, 13.259], [3.354, 8.11, 12.636], [9.304, 4.631, 7.842], [4.519, 5.859, 5.016], [5.155, 7.275, 5.538], [0.322, 10.137, 7.033], [3.625, 3.591, 12.936], [2.436, 9.142, 11.689], [6.736, 7.377, 5.154], [3.706, 8.709, 14.086], [4.384, 8.617, 5.117], [4.37, 9.854, 7.663], [5.886, 4.873, 13.303], [10.065, 3.108, 10.309], [7.372, 5.445, 13.473], [8.979, 3.137, 5.692], [2.277, 6.831, 12.885], [10.008, 3.449, 8.727], [3.859, 0.668, 12.558], [5.551, 2.195, 18.356], [3.757, 2.812, 22.464], [2.003, 6.22, 19.781], [9.0, 1.402, 21.979], [3.759, 1.44, 23.939], [2.01, 3.93, 22.162], [7.134, 7.776, 20.253], [0.258, 2.816, 22.46], [8.494, 8.332, 16.028], [7.343, 9.093, 18.754], [7.297, 0.471, 16.281], [5.506, 1.402, 21.978], [3.755, 6.7, 23.909], [9.024, 10.139, 18.439], [9.074, 7.602, 18.324], [4.156, 3.329, 16.526], [2.012, 9.187, 22.15], [7.23, 3.672, 18.531], [5.499, 9.846, 18.433], [7.258, 4.261, 23.983], [0.278, 5.238, 19.817], [3.754, 4.258, 23.984], [0.261, 8.07, 22.43], [5.506, 5.408, 23.548], [9.006, 3.927, 22.168], [0.228, 2.432, 20.342], [3.764, 9.496, 23.968], [9.011, 0.146, 23.556], [9.138, 6.245, 19.885], [5.506, 3.928, 22.172], [0.26, 4.261, 23.977], [7.26, 8.067, 22.434], [5.418, 0.952, 19.956], [0.257, 6.7, 23.902], [5.503, 6.655, 21.956], [3.613, 10.477, 20.004], [9.091, 1.212, 19.889], [5.515, 9.185, 22.153], [2.01, 6.66, 21.952], [8.788, 2.277, 18.12], [7.253, 0.032, 20.172], [7.255, 1.442, 23.94], [0.262, 9.498, 23.968], [0.26, 1.441, 23.929], [0.229, 9.041, 18.741], [3.762, 8.068, 22.432], [7.255, 6.701, 23.911], [5.584, 1.69, 16.337], [3.984, 7.716, 19.947], [9.666, 3.143, 15.156], [3.781, 5.176, 20.224], [9.002, 6.657, 21.953], [7.264, 9.497, 23.974], [2.521, 5.236, 18.047], [3.78, 2.503, 20.324], [0.204, 7.779, 20.326], [2.009, 5.408, 23.541], [8.594, 8.734, 13.453], [7.255, 2.814, 22.465], [1.866, 10.214, 18.095], [5.534, 6.207, 19.894], [9.007, 5.408, 23.543], [2.857, 5.104, 14.953], [7.324, 2.565, 20.273], [5.513, 0.146, 23.557], [2.014, 1.404, 21.977], [3.563, 9.065, 18.478], [9.01, 9.185, 22.151], [2.013, 0.146, 23.554], [2.148, 2.191, 14.985], [1.924, 1.271, 19.862], [3.734, 3.75, 18.587], [7.395, 5.191, 20.007], [1.028, 6.802, 15.301], [1.841, 7.71, 18.336], [10.424, 1.076, 16.654], [8.894, 1.818, 16.171], [5.528, 4.823, 18.369], [2.305, 2.32, 18.201], [10.188, 2.331, 12.68], [8.493, 5.273, 17.649], [0.314, 10.449, 20.142], [6.511, 7.278, 17.652], [7.231, 2.985, 16.417], [5.89, 2.798, 11.623], [5.051, 2.28, 14.539], [7.931, 6.769, 16.689], [3.865, 8.098, 16.624], [2.407, 6.598, 16.641], [7.489, 5.97, 15.094], [1.37, 7.302, 10.979], [3.492, 3.278, 14.713], [7.588, 9.836, 14.477], [4.129, 0.11, 16.124], [5.616, 0.925, 11.485], [1.91, 1.16, 16.675], [8.881, 0.696, 14.604]]}, "structure_after_r2SCAN": {"cell_angstrom": [10.5, 10.5, 29.0], "elements": "Si O Si Si Si O O Si O O Si O O O O O Si O Si O O O O Si O Si Si O O O O Si O O O Si Si Si O O O Si Si Si Si O Si O O O O O O Si O O Si O O O O O O O O O Si O O Si O O Hf Hf O O O O Hf O Hf O O O O O O O Hf O O O O Hf Hf O O O Hf Hf O O Hf Hf O O O Hf O O O O O O O Hf Hf O Hf O O O O O O O O Hf O Hf O Hf Hf O O Hf O Hf O Hf O Hf Hf O O O O W O O O O O O O O O W O Mg O Mg W W O Mg Mg O", "tags": "000101000001100001110101011000110100001110110110101011000011010011101011212221211122111211212222122122212211221122212211112211121211211221221111111111111111111111111111", "positions_angstrom": [[4.517, 4.554, 6.007], [3.075, 4.313, 6.7], [4.161, 9.939, 6.024], [4.656, 8.999, 15.326], [8.043, 7.101, 6.089], [3.975, 0.466, 10.102], [4.951, 3.144, 5.35], [3.866, 0.668, 8.504], [1.1, 3.578, 8.367], [8.564, 9.489, 8.455], [5.426, 1.963, 6.367], [6.902, 0.34, 10.103], [9.556, 0.434, 10.621], [9.339, 2.092, 8.095], [1.422, 2.11, 6.259], [8.844, 5.83, 5.493], [1.598, 0.598, 6.84], [6.244, 8.825, 14.994], [2.922, 0.269, 11.402], [8.175, 8.69, 10.858], [9.036, 8.365, 6.151], [2.964, 6.906, 9.812], [6.899, 2.22, 6.933], [5.123, 3.994, 11.951], [2.257, 0.732, 8.318], [4.379, 6.525, 10.402], [8.253, 10.074, 9.972], [7.51, 6.721, 7.587], [4.508, 1.939, 7.721], [8.569, 0.456, 6.198], [7.75, 6.492, 12.301], [8.812, 7.664, 11.88], [5.689, 4.797, 7.113], [0.775, 4.654, 13.44], [2.621, 10.382, 5.804], [6.006, 6.187, 7.886], [9.541, 4.578, 6.208], [8.461, 1.982, 6.714], [4.659, 7.564, 11.706], [5.695, 6.393, 9.449], [10.242, 7.145, 11.518], [9.264, 9.726, 6.988], [10.084, 3.55, 13.49], [1.766, 5.815, 14.034], [1.624, 3.633, 6.814], [1.541, 1.093, 11.114], [10.494, 1.658, 11.096], [5.227, 0.574, 5.552], [4.362, 5.049, 11.049], [0.638, 4.596, 5.949], [8.647, 4.202, 13.179], [5.017, 7.252, 7.165], [6.981, 0.063, 13.163], [3.405, 8.08, 12.574], [9.304, 4.631, 7.842], [4.519, 5.859, 5.016], [5.155, 7.275, 5.538], [0.322, 10.137, 7.033], [3.744, 3.459, 12.766], [2.476, 9.121, 11.658], [6.736, 7.377, 5.154], [3.776, 8.662, 14.022], [4.384, 8.617, 5.117], [4.37, 9.854, 7.663], [5.987, 4.77, 13.171], [10.1, 3.064, 10.303], [7.492, 5.306, 13.337], [8.979, 3.137, 5.692], [2.352, 6.793, 12.813], [10.008, 3.449, 8.727], [3.958, 0.59, 12.538], [5.903, 1.926, 18.13], [4.163, 2.464, 22.258], [2.371, 5.905, 19.593], [9.407, 1.053, 21.773], [4.166, 1.091, 23.733], [2.416, 3.582, 21.956], [7.574, 7.475, 20.048], [0.665, 2.467, 22.254], [8.614, 8.19, 15.997], [7.74, 8.816, 18.531], [7.59, 0.291, 16.113], [5.912, 1.053, 21.772], [4.161, 6.351, 23.704], [9.438, 9.862, 18.213], [9.464, 7.3, 18.096], [4.515, 3.207, 16.322], [2.418, 8.838, 21.944], [7.593, 3.38, 18.343], [5.882, 9.544, 18.256], [7.664, 3.912, 23.777], [0.65, 4.919, 19.623], [4.16, 3.909, 23.779], [0.667, 7.721, 22.225], [5.912, 5.06, 23.342], [9.412, 3.578, 21.962], [0.63, 2.105, 20.132], [4.17, 9.147, 23.763], [9.417, -0.203, 23.35], [9.514, 5.934, 19.668], [5.912, 3.579, 21.967], [0.666, 3.912, 23.771], [7.667, 7.718, 22.229], [5.828, 0.669, 19.731], [0.663, 6.351, 23.696], [5.909, 6.306, 21.75], [4.013, 10.188, 19.836], [9.486, 0.895, 19.682], [5.921, 8.836, 21.947], [2.416, 6.311, 21.746], [9.127, 1.985, 17.948], [7.664, -0.28, 19.953], [7.661, 1.093, 23.734], [0.668, 9.149, 23.763], [0.666, 1.092, 23.724], [0.619, 8.736, 18.548], [4.168, 7.719, 22.226], [7.661, 6.352, 23.705], [5.927, 1.593, 16.072], [4.382, 7.421, 19.804], [9.945, 2.989, 15.055], [4.164, 4.881, 20.025], [9.408, 6.308, 21.747], [7.67, 9.148, 23.768], [2.874, 4.95, 17.855], [4.184, 2.2, 20.133], [0.578, 7.452, 20.123], [2.415, 5.06, 23.335], [8.78, 8.487, 13.378], [7.661, 2.465, 22.26], [2.244, 9.925, 17.93], [5.939, 5.914, 19.685], [9.414, 5.059, 23.337], [3.075, 5.004, 14.786], [7.676, 2.231, 20.08], [5.919, -0.203, 23.351], [2.42, 1.055, 21.771], [3.949, 8.775, 18.353], [9.416, 8.836, 21.945], [2.419, -0.203, 23.349], [2.433, 2.069, 14.863], [2.323, 0.955, 19.644], [4.108, 3.474, 18.403], [7.777, 4.875, 19.838], [1.228, 6.64, 15.278], [2.247, 7.421, 18.191], [10.866, 0.942, 16.469], [9.29, 1.567, 16.01], [5.905, 4.522, 18.189], [2.743, 2.006, 18.001], [10.312, 2.225, 12.629], [8.825, 5.01, 17.476], [0.703, 10.121, 19.96], [6.808, 6.931, 17.582], [7.583, 2.784, 16.228], [5.928, 2.822, 11.349], [5.309, 2.178, 14.299], [8.221, 6.524, 16.554], [4.191, 7.913, 16.46], [2.746, 6.353, 16.474], [7.648, 5.828, 14.954], [1.44, 7.398, 10.804], [3.743, 3.164, 14.544], [7.834, 9.679, 14.356], [4.392, -0.008, 15.985], [5.686, 0.936, 11.447], [2.385, 0.847, 16.456], [9.287, 0.408, 14.514]]}, "run_times": ["melt and quench of 2 cells with the learned potential PET-MAD, 64 runs (168 atoms): 2,163 to 6,279 s each on 4 vCPUs (AMD EPYC, Intel Xeon).", "r²SCAN relaxation, 128 runs (168 atoms): 108 to 1,215 s each on 16 vCPUs (AMD EPYC, Intel Xeon).", "HSE06 single point, 4 runs (168 atoms): 489 to 774 s each on 16 vCPUs (AMD EPYC)."]}